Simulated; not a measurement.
{"formula": "Sr3B6O11F2", "space_group": "P2_1", "property": "elastic stiffness", "method": {"name": "r²SCAN, from the stresses under strains of about 1% with the atoms relaxed, at 0 K", "program": "dft", "known_error": "In our tests of r²SCAN on semiconductors and insulators without moments, the bulk modulus was typically 6% from the measured one (167 crystals), and the shear modulus 4%, mostly too high (57)."}, "notes": ["The constants are the independent ones, in Voigt's notation, with x along a and y in the plane of a and b.", "The first three moduli are a polycrystal's, as Hill's means of Reuss's and Voigt's bounds, and they give the sound speeds and the Debye temperature. The hydrostatic bulk modulus is a single crystal's, in the limit of zero pressure. The minimum conductivity is Cahill's estimate of what vibrations alone would carry in the same solid fully disordered, at high temperature, and isn't the crystal's.", "An elastically stable crystal can still have unstable vibrations.", "The remaining notes are on the crystal's structure and ground state.", "The gap in r²SCAN is typically 20 to 30% too narrow, by our tests."], "caution": "Some of these results are doubtful; see the notes after them.", "structure": {"cell": {"a": 6.386, "b": 8.251, "c": 9.391, "beta": 101.55}, "sites": [["Sr", "2a", 0.0192, 0, 0.2369], ["Sr", "2a", 0.4354, 0.6391, 0.4683], ["Sr", "2a", 0.4536, 0.1555, 0.9474], ["B", "2a", 0.0094, 0.3154, 0.4439], ["B", "2a", 0.0698, 0.6382, 0.1436], ["B", "2a", 0.1044, 0.8607, 0.9369], ["B", "2a", 0.1078, 0.0988, 0.6272], ["B", "2a", 0.27, 0.3782, 0.2101], ["B", "2a", 0.3289, 0.8543, 0.7334], ["O", "2a", 0.0135, 0.1935, 0.7277], ["O", "2a", 0.0518, 0.4772, 0.4487], ["O", "2a", 0.0779, 0.0367, 0.9571], ["O", "2a", 0.0881, 0.292, 0.1628], ["O", "2a", 0.136, 0.7843, 0.079], ["O", "2a", 0.1622, 0.2111, 0.5148], ["O", "2a", 0.1809, 0.7518, 0.6281], ["O", "2a", 0.2726, 0.5435, 0.2003], ["O", "2a", 0.2959, 0.8265, 0.8785], ["O", "2a", 0.3075, 0.0237, 0.692], ["O", "2a", 0.4518, 0.295, 0.2727], ["F", "2a", 0.3357, 0.4404, 0.9021], ["F", "2a", 0.3722, 0.9209, 0.3884]], "relaxed_in": "r²SCAN", "starting_structure": "a measured one from the Crystallography Open Database"}, "values": {"bulk_modulus_GPa": 92.3, "shear_modulus_GPa": 49.0, "young_modulus_GPa": 125, "poisson_ratio": 0.27, "elastically_stable": true, "elastic_constants_GPa": {"C11": 173, "C12": 43.7, "C13": 82.2, "C22": 218, "C23": 67.4, "C33": 97.1, "C44": 72.6, "C55": 63.3, "C66": 48.8, "C15": 25.5, "C25": 10.9, "C35": 8.3, "C46": 14.4}, "density_g_per_cm3": 3.71, "hydrostatic_bulk_modulus_GPa": 87.5, "bulk_modulus_bounds_GPa": [87.5, 97.2], "shear_modulus_bounds_GPa": [41.4, 56.6], "universal_anisotropy_index": 1.9, "bulk_over_shear_modulus": 1.88, "young_moduli_along_x_y_z_GPa": [96.5, 169, 47.1], "linear_compressibilities_along_x_y_z_per_TPa": [2.13, 2.02, 7.28], "longitudinal_sound_speed_km_per_s": 6.52, "transverse_sound_speed_km_per_s": 3.63, "mean_sound_speed_km_per_s": 4.05, "debye_temperature_K": 541, "minimum_lattice_thermal_conductivity_W_per_m_K": 1.5}, "ground_state": {"method": "r²SCAN", "program": "dft", "energy_above_hull_meV_per_atom": 0, "magnetic_order": "none"}, "notes_on_the_results": {"notes": ["The crystal is so anisotropic that its polycrystal's shear modulus, and what follows from that, is only a rough guide."]}, "run_times": {"this_property": ["r²SCAN relaxation in a fixed cell for the elastic constants, 9 runs (44 atoms, 36 k-points): from 40 s (4 steps) to 86 s (6 steps) on 16 vCPUs (AMD EPYC), summing to 9.5 min."]}}